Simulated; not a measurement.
{"formula": "AgZn2BO4", "space_group": "I-42m", "property": "band gap", "method": {"name": "HSE06, without phonons or spin–orbit coupling, but for the values that name the coupling", "program": "dft", "known_error": "In our tests on 80 compounds of Cu or Ag, HSE06 missed the measured gap by 0.35 eV on average, and was usually too narrow."}, "notes": ["HSE06's band edges were sought on its k-mesh, at points where the ground state's bands lie at or near their edges, and where its own levels pointed to a narrower gap. So a place that symmetry doesn't fix is usually taken from those bands, and is only rough.", "Coordinates of k are in the reciprocal axes of the conventional cell."], "structure": {"cell": {"a": 4.756, "c": 7.341}, "sites": [["Ag", "2a", 0, 0, 0], ["Zn", "4d", 0, 0.5, 0.25], ["B", "2b", 0, 0, 0.5], ["O", "8i", 0.1784, 0.1784, 0.3807]], "relaxed_in": "r²SCAN", "starting_structure": "a calculated one from the Alexandria database"}, "values": {"band_gap_eV": 2.13, "gap_type": "indirect", "valence_top_at": "near k = (0.59, 0, 0)", "conduction_bottom_at": "Γ", "least_direct_gap_eV": 3.11, "least_direct_gap_at": "Γ", "band_gap_with_spin_orbit_eV": 2.1}, "ground_state": {"method": "r²SCAN", "program": "dft", "energy_above_hull_meV_per_atom": 45, "band_gap_eV": 0.95, "magnetic_order": "none"}, "notes_on_the_results": {"notes": ["The gap with spin–orbit coupling is HSE06's, less the 0.03 eV that the coupling takes from the gap in r²SCAN on this structure."]}, "run_times": {"this_property": ["HSE06 single point with band energies (8 atoms, 6×6×6 k-mesh, bands at 1 k-point): 16 s on 16 vCPUs (AMD EPYC).", "r²SCAN+SOC single point with band energies (8 atoms, 200 k-points, with a search for the band edges over many further k-points): 10 s on 16 vCPUs (AMD EPYC).", "Together these used 6.9 vCPU-minutes.", "Of these, the runs added for a study of the band edges with spin–orbit coupling (methods run: r²SCAN+SOC) used 2.7 vCPU-minutes.", "A calculation may also rest on runs that weren't added for it."]}}